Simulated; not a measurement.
{"formula": "K3SrF7", "space_group": "Cm", "property": "refractive index and optical absorption", "method": {"name": "r²SCAN by independent particles, moved to HSE06's gap, without excitons, local fields, phonons or spin–orbit coupling", "program": "dft", "known_error": "We have no test on magnets, and in our tests on 54 other crystals with direct gaps over 1.2 eV, it missed the refractive index measured below the gap by 3% on average."}, "notes": ["The onsets share the error of HSE06's gap. We have no test on such magnets, and in our tests on 44 magnetic insulators of 3d metals HSE06 missed the measured gap by 0.7 eV on average.", "Coordinates of k are in the reciprocal axes of the conventional cell.", "The remaining notes are on the crystal's structure and ground state.", "Where the moments lie on non-metals, the gap in r²SCAN can be far narrower than a hybrid functional's.", "r²SCAN can choose the wrong magnetic order, or give one to a crystal that really has none."], "caution": "Some of these results are doubtful; see the notes after them.", "values": {"refractive_index_at_long_wavelengths": 1.42, "electronic_permittivity": 2.03, "refractive_index_at_589_nm": 1.45, "refractive_index_at_589_nm_by_polarisation": {"at 3° from a": 1.36, "along b": 1.37, "nearly perpendicular to the ab plane": 1.61}, "birefringence_at_long_wavelengths": 0.211, "birefringence_at_589_nm": 0.251, "abbe_number": null, "onset_of_direct_absorption_at_1_per_μm_eV": 2.86, "onset_above_band_gap_eV": 0.17, "onset_of_direct_absorption_at_10_per_μm_eV": 4.7, "direct_absorption_at_589_nm_per_μm": 0, "efficiency_of_an_ideal_solar_cell_0.5_μm_thick_by_direct_absorption_percent": 5.7}, "structure": {"cell": {"a": 8.982, "b": 9.471, "c": 6.785, "beta": 131.61}, "sites": [["K", "2a", 0, 0, 0], ["K", "4b", 0.0046, 0.2801, 0.5736], ["Sr", "2a", 0.5733, 0, 0.1439], ["F", "2a", 0.3788, 0, 0.2622], ["F", "2a", 0.6575, 0, 0.8815], ["F", "2a", 0.9034, 0, 0.544], ["F", "4b", 0.0998, 0.2429, 0.262], ["F", "4b", 0.4, 0.2234, 0.8789]], "relaxed_in": "r²SCAN", "starting_structure": "a calculated one from the Alexandria database"}, "ground_state": {"method": "r²SCAN", "program": "dft", "energy_above_hull_meV_per_atom": 82, "magnetic_order": "antiferromagnetic"}, "notes_on_the_results": {"notes": ["Every transition is moved up by 1.82 eV, which makes the least direct gap 2.69 eV, as in HSE06. That is also its band gap, to within 0.02 eV.", "The transition across r²SCAN's least direct gap, at the zone-boundary point k = (0, 0, 0.5), is forbidden or nearly so: its Kane energy 2|p|²/m is under 0.01 eV. No transition at that point up to 3.0 eV higher has a mean Kane energy of 1 eV.", "Some polarisation reaches 1 per μm at 2.72 eV, and at 2.95 eV all of them do, a spread of 0.22 eV. The first polarisation lies at 6° from a and the last at 29° from c, 71° apart. In between, the strongest absorption falls back to 1.1 per μm, at 2.82 eV.", "Up to 10 eV, the mean ε₂, smoothed by 0.1 eV, has peaks of 0.33 at 3.2 eV, 1.3 at 4.7 eV and 4.6 at 5.5 eV.", "The mean index rises by 0.0361 from 656 to 486 nm, for an Abbe number of 12.6, which doesn't count, since the crystal absorbs at or near those wavelengths.", "Sunlight (AM1.5G) offers 4.2 mA/cm² above the band gap of 2.68 eV, of which a film 500 nm thick on a mirror, with no reflection at its front, absorbs 2.6. With only the radiative loss of a perfect absorber with that gap, a film's efficiency would be 5.7%. That is as uncertain as the absorption near the edge.", "The shift exceeds the gap that it corrects, so the strength of the absorption near the edge is uncertain. Where that absorption is strong, the index is uncertain too, even at long wavelengths. In a magnet one shift for all transitions is crude, and those within an ion's own shell, which colour many such crystals, are missing."]}, "run_times": {"this_property": ["HSE06 single point with band energies (11 atoms, 32 k-points, bands at 2 k-points, spin-polarised): 41 s on 16 vCPUs (Intel Xeon).", "r²SCAN single point with independent-particle optics (11 atoms, 192 k-points, 96-point k-mesh for the optics, 91 bands, k·p interpolation between the k-points, spin-polarised): 85 s on 16 vCPUs (Intel Xeon).", "r²SCAN single point with independent-particle optics (11 atoms, 192 k-points, 1 k-point for the optics, 21 empty bands, spin-polarised): 72 s on 16 vCPUs (Intel Xeon).", "Together these used 53 vCPU-minutes."]}}